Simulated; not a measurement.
{"formula": "K4InO3", "space_group": "P-1", "property": "relaxed structure and formation energy", "method": {"name": "r²SCAN", "program": "dft", "known_error": "On oxides and halides in our tests, it missed measured formation enthalpies by 0.07 eV per atom and volumes by 1% on average. Its competing phases and elements may have used any of our builds. Put on one zero, their energies agreed within 0.13 meV per atom in nine of ten, but about one magnetic run in fifty ended in another state."}, "notes": ["A learned potential took the relaxation's first steps, and DFT finished it. No distortion of lower symmetry was looked for, except any that an order of spins or orbitals brings, so the crystal may be unstable against one.", "The hull is built from a list of measured and predicted phases of these elements, in the same method. Most of those were relaxed by a learned potential and then loosely by DFT, which in a few left the potential's cell as it was.", "A label such as K1 counts that element's sites, in the structure's order.", "The formation energy is relative to bcc K, tetragonal In and O₂ molecules.", "Our list of phases has no other structure of this formula, so none was compared.", "The gap of an oxide of Zn, Cd, In or tetravalent Sn in r²SCAN is often half the real one."], "values": {"formation_energy_eV_per_atom": -1.394, "energy_above_hull_meV_per_atom": 5, "cohesive_energy_eV_per_atom": 3.18, "band_gap_eV": 2.05, "gap_is_direct": false, "least_direct_gap_eV": 2.13, "density_g_per_cm3": 3.1, "volume_Å3_per_atom": 21.4, "magnetic_order": "none", "dimensions_of_bonding": 3, "is_polar": false, "nearest_neighbours_Å": {"In–O": 2.1, "K–O": 2.57}, "neighbours": {"K1": "3 O (1 at 2.57 and 2 at 2.67 Å) [KO₃, with angles of 79, 129 and 130°]", "K2": "4 O at 2.61 to 2.93 Å [KO₄ tetrahedron, uneven bonds, angles 102 to 124°]", "K3": "4 O at 2.58 to 2.74 Å [KO₄, with angles of 74 to 154°]", "K4": "5 O (4 at 2.72 to 2.87 and 1 at 3.58 Å), 4 K (1 at 3.13, 2 at 3.40 and 1 at 3.55 Å) and 1 In at 3.48 Å [1 more O at 3.77 Å]", "In": "3 O (2 at 2.10 and 1 at 2.11 Å) and 1 In at 3.02 Å [InO₃, with angles of 104 and 107°]", "O1 and O3": "1 In at 2.10 to 2.11 Å and 5 K at 2.57 to 2.93 Å", "O2": "1 In at 2.10 Å and 6 K (5 at 2.64 to 2.87 and 1 at 3.58 Å)"}, "shortest_distances_of_other_pairs_Å": {"K–In": 3.29}, "lowest_mixture_of_other_formulas": [{"formula": "K5InO4", "space_group": "P-1", "share_of_atoms": 0.938, "formation_energy_eV_per_atom": -1.476, "structure_is_from": "the Materials Project"}, {"formula": "KIn", "space_group": "Cmce", "share_of_atoms": 0.062, "formation_energy_eV_per_atom": -0.24, "structure_is_by_analogy": true}], "energy_above_that_mixture_meV_per_atom": 5}, "structure": {"cell": {"a": 6.759, "b": 6.973, "c": 8.93, "alpha": 69.06, "beta": 82.29, "gamma": 60.71}, "sites": [["K", "2i", 0.0947, 0.4087, 0.1934], ["K", "2i", 0.2507, 0.9935, 0.0082], ["K", "2i", 0.2888, 0.1235, 0.6199], ["K", "2i", 0.2871, 0.7363, 0.4134], ["In", "2i", 0.3909, 0.5787, 0.8372], ["O", "2i", 0.0677, 0.8781, 0.7925], ["O", "2i", 0.3518, 0.3149, 0.8039], ["O", "2i", 0.4259, 0.3293, 0.3597]], "relaxed_in": "r²SCAN", "before_relaxation": {"source": "a guess, made by putting other elements into another crystal's structure, and relaxing or resizing it with learned potentials", "space_group": "P-1", "cell": {"a": 6.734, "b": 6.928, "c": 8.965, "alpha": 69.06, "beta": 82.9, "gamma": 61.49}, "sites": [["K", "2i", 0.1023, 0.4158, 0.1865], ["K", "2i", 0.2546, 0.9877, 0.0061], ["K", "2i", 0.2777, 0.1256, 0.615], ["K", "2i", 0.2962, 0.7401, 0.4042], ["In", "2i", 0.384, 0.5808, 0.8351], ["O", "2i", 0.0613, 0.8772, 0.7964], ["O", "2i", 0.3445, 0.315, 0.802], ["O", "2i", 0.4326, 0.3249, 0.3605]]}}, "notes_on_the_results": {"notes": ["The relaxed crystal is itself among the listed phases, one built by analogy with a form of Cs₄FeO₃.", "No moments survive from a start with parallel spins.", "The band gap is indirect, from the zone-boundary point k = (0.5, 0.5, 0.5) to the zone-boundary point k = (0, 0, 0.5). The least direct gap lies at the zone-boundary point k = (0, 0, 0.5). Here k is in the reciprocal axes of the conventional cell."]}, "run_times": {"relaxation_and_ground_state": ["The learned potential PET-MAD, first guess at the structure, which DFT may not use (16 atoms): 13 s on 4 vCPUs (AMD EPYC).", "r²SCAN single point, 2 runs (16 atoms): 11 s (32 k-points, spin-polarised) and 14 s (120 k-points) on 16 vCPUs (Intel Xeon).", "r²SCAN relaxation (16 atoms, 32 k-points, 5 steps): 11 s on 16 vCPUs (Intel Xeon).", "r²SCAN single point with band energies, 2 runs (16 atoms, 32 k-points): 12 s (bands at 45 k-points) and 34 s (bands at 124 k-points) on 16 vCPUs (Intel Xeon).", "Together these used 23 vCPU-minutes."]}}